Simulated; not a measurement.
{"formula": "CoGa2F9", "space_group": "C2/m", "property": "magnetic ground state among collinear orders", "method": {"name": "r²SCAN+U (U = 2.3 eV on Co)", "program": "dft", "known_error": "On oxides and halides with a U in our tests, it told rightly whether a magnet has a net moment or is an antiferromagnet in 158 of 184, missed measured ordered moments by 0.3 μB on average, and gave an order to 10 of 11 that really have none. Its competing phases and elements may have used one too. Put on one zero, their energies agreed within 0.13 meV per atom in nine of ten, but about one magnetic run in fifty ended in another state."}, "notes": ["The moments are spins alone, and a site's is that within a sphere whose radius is about 0.4 of its atom's shortest bond.", "A label such as F4 counts that element's sites, in the structure's order.", "In our tests on five chlorides and bromides, the gap in r²SCAN with a U was up to 1.5 eV too narrow. We have tested no fluoride, whose gap may be several eV too narrow.", "The nearest spins form triangles, whose three spins can't all be opposed. So a non-collinear order, which this search leaves out, may be lower.", "With a U, an order of the d orbitals can distort a crystal far more than it really does."], "caution": "Some of these results are doubtful; see the notes after them.", "values": {"magnetic_order": "antiferromagnetic", "kind_of_order_is_decided_in_this_method": true, "net_moment_μB_per_formula_unit": 0.0, "site_moments_μB": {"Co": [3.16, -3.16], "F4": [0.07, -0.07], "F3": [0.12, -0.12]}, "list_of_orders": [{"order": "the ground state's order (spins opposed in all of the Co–Co pairs at 5.31 Å, half at 5.34 Å and none at 6.57 Å)", "energy_meV_per_magnetic_atom": -8.5}, {"order": "spins opposed in all of the Co–Co pairs at 5.31 Å, half at 5.34 Å and all at 6.57 Å", "energy_meV_per_magnetic_atom": -8.4}, {"order": "spins opposed in none of the Co–Co pairs at 5.31 Å, all at 5.34 Å and all at 6.57 Å", "energy_meV_per_magnetic_atom": -7.9}, {"order": "spins opposed in none of the Co–Co pairs at 5.31 Å, all at 5.34 Å and none at 6.57 Å", "energy_meV_per_magnetic_atom": -7.9}, {"order": "parallel spins", "energy_meV_per_magnetic_atom": 0}]}, "structure": {"cell": {"a": 9.239, "b": 5.349, "c": 6.539, "beta": 90.27}, "sites": [["Co", "2a", 0, 0, 0], ["Ga", "4i", 0.3324, 0, 0.3348], ["F", "2d", 0, 0.5, 0.5], ["F", "4f", 0.25, 0.25, 0.5], ["F", "4i", 0.1554, 0, 0.1797], ["F", "8j", 0.0939, 0.2539, 0.8373]], "relaxed_in": "r²SCAN+U (U = 2.3 eV on Co)", "starting_structure": "a calculated one, made by putting other elements into a structure from the Materials Project or the Crystallography Open Database and relaxing it with the learned potential PET-OMat"}, "ground_state": {"method": "r²SCAN+U", "program": "dft", "energy_above_hull_meV_per_atom": 37}, "notes_on_the_results": {"notes": ["By their coarse meshes of k-points, the list's energies can be several meV off.", "The crystal's relaxation began in space group P-3m1 with 12 atoms in the primitive cell, and didn't keep that symmetry.", "Spins are opposed in 2/3 of the Co–Co pairs at 5.34 Å and in none at 6.54 Å. The spins form alternating (100) layers, 4.6 Å apart.", "This is the lowest state found from seven collinear starts. The list's distances and energies, per Co, are from rougher runs with fewer k-points, on the structure to which parallel spins first relaxed. With the two compared states relaxed and with the full k-points, this state lies 8.9 meV per Co below parallel spins. The list leaves out further states, from −0.4 up.", "Parallel spins gain 14.8 meV per Co by a distortion that changes the crystal's symmetry, to which an opposed order led, and the comparison allows for that.", "The electrons with a U may settle in several states, and this is the lowest that a search found in this cell. The orbitals with a U have less symmetry than the starting structure, and the atoms were free to follow. A run that starts from free atoms' orbitals, with high parallel spins, ends instead in a metal. That lies 46 meV per atom above the lowest state that a search of the orbitals finds, with both on a starting guess that a learned potential had relaxed and DFT hadn't."]}}